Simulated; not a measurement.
{"formula": "SbOF3", "space_group": "P4_2/mnm", "property": "effective masses", "method": {"name": "r²SCAN+rVV10 without spin–orbit coupling or phonons, as the bare bands' conductivity masses, averaged over each edge's carriers at 300 K", "program": "The DFT code and BoltzTraP2 26.3.1", "known_error": "We have no test on bands as narrow as its holes', whose masses depend strongly on the functional, and whose real carriers often hop as small polarons, while in our tests the electrons' masses of 12 semiconductors were 8% off HSE06's."}, "notes": ["A carrier's mass is the harmonic mean over directions.", "The distance to the next band is the least at one k-point, among the states within 0.1 eV of the edge.", "Values are capped at 50 mₑ. A heavier mass is only rough, and the interpolation's noise can make it far too light.", "The remaining notes are on the crystal's structure and ground state.", "The gap of a halide in r²SCAN+rVV10 is typically 25 to 35% too narrow, by our tests."], "caution": "The crystal's structure or ground state is in some doubt; see the notes after the results.", "values": {"electron_mass_mₑ": 0.63, "electron_masses_by_direction_mₑ": {"in the ab plane": 0.96, "along c": 0.37}, "electron_density_of_states_mass_mₑ": 0.68, "effective_density_of_conduction_states_at_300_K_per_cm3": 1.4e+19, "conduction_bottom_at": "Γ", "distance_to_the_next_conduction_band_eV": 0.54, "hole_mass_mₑ": 13, "hole_masses_by_direction_mₑ": {"in the ab plane": "over 50", "along c": 4.3}, "hole_density_of_states_mass_mₑ": 21, "effective_density_of_valence_states_at_300_K_per_cm3": 2.5e+21, "valence_top_at": "Z", "distance_to_the_next_valence_band_eV": 0.0}, "structure": {"cell": {"a": 8.369, "c": 3.716}, "sites": [["Sb", "4f", 0.1426, 0.1426, 0], ["O", "4g", 0.3789, 0.6211, 0], ["F", "4g", 0.1032, 0.8968, 0], ["F", "8i", 0.124, 0.3638, 0]], "relaxed_in": "r²SCAN+rVV10", "starting_structure": "a calculated one from the Materials Project"}, "ground_state": {"method": "r²SCAN+rVV10", "program": "dft", "energy_above_hull_meV_per_atom": 52, "magnetic_order": "none"}, "notes_on_the_results": {"notes": ["Holes, whose edge lies at Z: 280 mₑ in the ab plane and 4.30 along c, with a harmonic mean of 12.5. Their density-of-states mass, with all bands and valleys, is 21.3 mₑ. Two bands meet at the edge, to within 5 meV.", "The remaining notes are on the crystal's structure and ground state.", "The crystal's relaxation began in space group P-42_1m with 20 atoms in the primitive cell, and ended within 0.03 Å of the higher symmetry of space group P4_2/mnm.", "Another structure of this formula, one built by analogy with a form of IOF₃, in space group P2_12_12_1, whose strongest bonds, judged by their lengths, form a three-dimensional network, lies 46 meV per atom below the crystal."]}, "run_times": {"this_property": ["r²SCAN+rVV10 single point with band energies, 5 runs (20 atoms, 32 k-points): from 12 s (bands at 33 k-points) to 81 s (bands at 320 k-points) on 16 vCPUs, summing to 3.0 min.", "BoltzTraP2, band interpolation and Boltzmann transport (20 atoms, 10 bands, 198 irreducible k-points): 4 s on 4 vCPUs (Intel Xeon).", "Together these used 48 vCPU-minutes."]}}